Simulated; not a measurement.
{"formula": "Na3BaAs2", "space_group": "Immm", "property": "orbital make-up of the electronic states", "method": {"name": "r²SCAN+rVV10, with Löwdin's projections of the states", "program": "our DFT code", "known_error": "In our tests on 61 crystals, our DFT code and VASP agreed within 0.05 eV on a centre and 1 point on a share nine times in ten, but another choice of orbitals often changes a share by 10 to 60% of itself, and typically moves a centre by 0.1 eV, or by 0.3 for an early metal's d and 0.7 for a metal's p."}, "notes": ["Our DFT code projects the states on free atoms' orbitals, made orthogonal by Löwdin's method, and our own script averages over energy, so counts and shares are approximate.", "A shell's centre is the mean energy of the middle 80% of its filled states, over all its element's atoms, and its marks are the means around their 10% and 90% points. Its count includes its share of the bonds, so a formally empty shell has one too.", "Energies are from the valence-band top, and states are counted down to −17 eV. A shell may have gaps between its marks, so its centre is a mean and needn't be a level. Weight in a distant band can pull a mark far out, and the centre too.", "The shares of the highest filled and the lowest empty state are means over any states that are degenerate with them. Those within 0.3 eV can differ, since a flatter band nearby can outweigh that state.", "The rest of the states lies in shells that aren't named, such as most elements' outer s, or in no orbital, as between the atoms. At the lowest empty state it is so large that the named shells are a poor description. Most metals' empty p shells aren't projected on, so their neighbours' counts and shares take in part of that weight.", "The empty d shell of Ba is projected on for the shares, and not for the counts.", "The d shell of Ba is wide enough to take in part of the neighbours' states, so its weight in the filled states can be too high.", "These states are calculated without spin–orbit coupling, which would split Ba 5p.", "The remaining notes are on the crystal's structure and ground state.", "The gap in r²SCAN+rVV10 is typically 20 to 30% too narrow, by our tests."], "values": {"filled_shells": {"Ba 5p": {"electrons_per_atom": 6.0, "centre_eV": -13.46, "lower_mark_eV": -13.7, "upper_mark_eV": -12.9}, "As 4s": {"electrons_per_atom": 1.8, "centre_eV": -9.31, "lower_mark_eV": -11.2, "upper_mark_eV": -8.3}, "As 4p": {"electrons_per_atom": 4.6, "centre_eV": -1.29, "lower_mark_eV": -2.9, "upper_mark_eV": -0.4}}, "shares_within_0.3_eV_of_the_valence_band_top_percent": {"As 4p": 86, "Ba 5d": 10, "the rest": 4}, "shares_within_0.3_eV_of_the_conduction_band_bottom_percent": {"As 4p": 36, "Ba 5d": 17, "As 4s": 10, "the rest": 37}, "shares_of_the_highest_filled_state_percent": {"As 4p": 92, "Ba 5d": 6, "the rest": 2}, "shares_of_the_lowest_empty_state_percent": {"As 4p": 30, "As 4s": 16, "Ba 5d": 11, "the rest": 42}}, "structure": {"cell": {"a": 4.762, "b": 8.958, "c": 15.134}, "sites": [["Na", "4g", 0, 0.3409, 0], ["Na", "8l", 0, 0.1883, 0.336], ["Ba", "4i", 0, 0, 0.1362], ["As", "4h", 0, 0.3619, 0.5], ["As", "4j", 0.5, 0, 0.3069]], "relaxed_in": "r²SCAN+rVV10", "starting_structure": "a calculated one from the Alexandria database"}, "ground_state": {"method": "r²SCAN+rVV10", "program": "our DFT code", "energy_above_hull_meV_per_atom": 31, "magnetic_order": "none"}, "notes_on_the_results": {"notes": ["The highest energy at which Ba 5p holds most of the states is −13.18 eV, and the next band begins 2.00 eV above that."]}, "run_times": {"this_property": ["Our DFT code, r²SCAN+rVV10 single point with density of states, 2 runs (12 atoms, 6×6×6 k-mesh, 12×12×12 k-mesh for the density of states): 61 to 64 s each on 16 vCPUs.", "Of these, the runs added for the analysis of the shells (methods run: r²SCAN+rVV10) used 16 vCPU-minutes.", "Of these, the runs added for the analysis of the band edges (methods run: r²SCAN+rVV10) used 17 vCPU-minutes.", "A calculation may also rest on runs that weren't added for it."]}}